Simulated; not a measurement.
{"formula": "MgGeSb2", "space_group": "I-42d", "property": "lattice thermal conductivity", "of": {"temperature_K": 300}, "method": {"name": "the phonons' Boltzmann equation with three-phonon, four-phonon and isotope scattering, and wave-like tunnelling between branches, on forces from r²SCAN+rVV10", "program": "The DFT code, phono3py 4.13 and FourPhonon 1.3, with our own scripts for the force constants", "known_error": "In our test of r²SCAN near 300 K on 44 crystals that are bonded in three dimensions, it lay typically 13% above single crystals' measured values and 50% above polycrystals', and one in ten was off by a factor of 2."}, "notes": ["The crystal is taken as perfectly ordered, and any mixing of its elements on one kind of site, as in a solid solution, would usually lower the conductivity, and greatly if their masses differ widely.", "The conductivity is a mean over directions, for the perfect lattice as it is at 0 K, whether or not that survives to this temperature.", "The force constants were fitted to the forces in 140 randomly displaced supercells, with Born charges found by perturbation theory with r²SCAN.", "The strongest bonds set the cubic forces' share, which says little of a loosely held atom.", "The carriers' medians are weighted by the heat that each mode carries, and that of the free path needn't be the product of the other two. These medians follow whichever modes still carry the heat, so more scattering can raise them.", "Branches are counted from the lowest at each wavevector.", "The phonons' mesh has 1,210 wavevectors, and a listed mode's share of the heat is that of all its equivalent wavevectors together. The modes nearest Γ also stand for the longer waves that the mesh misses, so their shares, and those of the lowest frequencies, depend on the mesh. The four-phonon rates are sampled at random, so the lifetime and share of a mode that is scattered mostly that way can be far off.", "Tunnelling between branches is in the conductivity, and is left out of the shares of the heat and of the medians.", "The grains' walls are taken to scatter every phonon. The values by axis within one grain have the bulk crystal's tunnelling.", "Wavevectors q are in the reciprocal axes of the conventional cell.", "The values leave out spin–orbit coupling.", "The remaining notes are on the crystal's structure and ground state.", "Without spin–orbit coupling, a narrow gap in r²SCAN+rVV10 of a compound of Sb, Te, Hg or Tl can be too wide as well as too narrow.", "With spin–orbit coupling a gap in r²SCAN+rVV10 is usually too narrow, so it needn't be nearer the real one than the gap without."], "caution": "Some of these results are doubtful; see the notes after them.", "values": {"conductivity_W_per_m_K": 8.0, "conductivity_by_axis_W_per_m_K": {"a": 8.0, "b": 8.0, "c": 8.1}, "isotopically_pure_conductivity_W_per_m_K": 8.1, "conductivity_in_100_nm_grains_W_per_m_K": 3.6, "conductivity_by_axis_within_one_100_nm_grain_W_per_m_K": {"a": 3.6, "b": 3.6, "c": 3.4}, "frequency_below_which_heat_is_carried_in_100_nm_grains_cm-1": {"50%": 48, "90%": 92}, "percent_of_heat_by_the_lowest_three_branches_in_100_nm_grains": 51, "lattice_thermal_diffusivity_mm2_per_s": 6.4, "isochoric_heat_capacity_MJ_per_m3_K": 1.26, "heat_carriers": {"median_free_path_nm": 170, "median_speed_km_per_s": 1.9, "median_lifetime_ps": 78, "percent_of_heat_capacity_that_carries_half_the_heat": 0.86}, "frequency_below_which_heat_is_carried_cm-1": {"50%": 30, "90%": 69}, "percent_of_heat_by_frequency_cm-1": {"0 to 20": 27, "20 to 30": 23, "30 to 40": 16, "40 to 50": 8, "50 to 60": 8, "60 to 70": 8, "70 to 80": 3, "80 to 90": 1, "over 90": 5}, "percent_of_heat_by_branch": {"1": 27, "2": 30, "3": 18, "4": 4, "5": 5, "6": 5, "7 to 24": 13}, "modes_that_carry_the_most_heat": [{"branch": 3, "at": "q = (1/11, 0, 1/5)", "equivalent_wavevectors": 8, "frequency_cm-1": 29, "speed_km_per_s": 3.9, "lifetime_ps": 120, "percent_of_heat": 3.9}, {"branch": 3, "at": "q = (1/11, 0, 0)", "equivalent_wavevectors": 4, "frequency_cm-1": 18, "speed_km_per_s": 3.8, "lifetime_ps": 210, "percent_of_heat": 3.6}, {"branch": 2, "at": "q = (1/11, 0, 1/5)", "equivalent_wavevectors": 8, "frequency_cm-1": 17, "speed_km_per_s": 2.3, "lifetime_ps": 280, "percent_of_heat": 3.4}, {"branch": 1, "at": "q = (1/11, 0, 0)", "equivalent_wavevectors": 4, "frequency_cm-1": 10, "speed_km_per_s": 2.2, "lifetime_ps": 540, "percent_of_heat": 3.0}, {"branch": 2, "at": "q = (1/11, 0, 0)", "equivalent_wavevectors": 4, "frequency_cm-1": 12, "speed_km_per_s": 2.4, "lifetime_ps": 370, "percent_of_heat": 2.5}, {"branch": 3, "at": "q = (1/11, 1/11, 0)", "equivalent_wavevectors": 4, "frequency_cm-1": 27, "speed_km_per_s": 3.9, "lifetime_ps": 150, "percent_of_heat": 2.3}, {"branch": 1, "at": "q = (2/11, 1/11, 1/5)", "equivalent_wavevectors": 16, "frequency_cm-1": 22, "speed_km_per_s": 2.0, "lifetime_ps": 160, "percent_of_heat": 2.1}, {"branch": 1, "at": "q = (1/11, 0, 1/5)", "equivalent_wavevectors": 8, "frequency_cm-1": 12, "speed_km_per_s": 1.6, "lifetime_ps": 350, "percent_of_heat": 2.0}], "heat_capacity_weighted_anharmonic_linewidth_percent_of_frequency": 0.85, "cubic_forces_at_classical_thermal_displacements_percent_of_harmonic": 19, "four_phonon_percent_of_heat_carrying_phonons_scattering": 17, "tunnelling_percent_of_conductivity": 1}, "structure": {"cell": {"a": 6.41, "c": 12.089}, "sites": [["Mg", "4a", 0, 0, 0], ["Ge", "4b", 0, 0, 0.5], ["Sb", "8d", 0.2717, 0.25, 0.125]], "relaxed_in": "r²SCAN+rVV10", "starting_structure": "a calculated one from the Alexandria database"}, "ground_state": {"method": "r²SCAN+rVV10", "program": "dft", "energy_above_hull_meV_per_atom": 94, "magnetic_order": "none"}, "notes_on_the_results": {"notes": ["The conductivity would be 21% higher without four-phonon scattering, and unchanged in the relaxation-time approximation.", "Our own correction for the longest sound waves, which phono3py's mesh samples poorly, gives 12% of the conductivity.", "By the fitted force constants, the lowest optical mode at Γ is 46 cm⁻¹, moving the atoms mostly perpendicular to c, with 77% of its kinetic energy on Sb, 12% on Mg and 11% on Ge; and the lowest mode of the waves that double the cell, at q = (1/2, 1/2, 0), is 37 cm⁻¹, moving the atoms mostly perpendicular to c, with 73% of its kinetic energy on Sb and 18% on Ge. Under 40 cm⁻¹ the fit can be off by tens of cm⁻¹, and can hide a weak instability.", "A separate calculation of its harmonic spectrum, by frozen waves, found no imaginary mode at its own wavevectors."]}, "run_times": {"this_property": ["Drawing of randomly displaced supercells: 1 s on 4 vCPUs (Intel Xeon).", "r²SCAN+rVV10 single point, 128 runs: from 7 s (32 atoms, 9 k-points) to 28 s (40 atoms, 12 k-points) on 16 vCPUs (AMD EPYC), summing to 30 min.", "r²SCAN+rVV10 single point, 16 runs (24 atoms, 9 k-points): 22 to 31 s each on 4 vCPUs (AMD EPYC), summing to 7.7 min.", "r²SCAN DFPT permittivity and Born charges with their ground state (8 atoms, 147 k-points, further k-points of its own for the field's response): 42 s on 16 vCPUs (AMD EPYC).", "phono3py and FourPhonon, phonon Boltzmann transport with three-phonon scattering and randomly sampled four-phonon processes, after a fit of force constants to given forces (8 atoms, 1,210 three-phonon q-points): 2.5 min on 16 vCPUs (AMD EPYC).", "Together these used 9.4 vCPU-hours."]}}